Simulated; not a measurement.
{"formula": "Y6UO12", "space_group": "R-3", "property": "electric field gradients and quadrupole couplings", "method": {"name": "r²SCAN", "program": "dft", "known_error": "In our tests on 74 crystals, 83 quadrupole couplings of various elements lay typically 10% from the measured ones, and within 25% four times in five, though small ones can be far off."}, "notes": ["The gradients are for atoms at rest. Vzz is the tensor's principal value of largest size. A coupling is the size of eQVzz/h, for the isotope's tabulated quadrupole moment Q (Stone, IAEA, INDC(NDS)-0833, 2021). A site's number counts its element's sites in the structure's order. The gradients are calculated with harder PAW data than usual, which can change the gradients at elements other than U by about a tenth.", "Spin–orbit coupling is left out, which can move the gradients at and beside U. In our tests it moved some heavy elements' by next to nothing, and Bi's in Bi₂Se₃ by over half.", "The remaining notes are on the crystal's structure and ground state.", "Where empty 5f levels set the gap, that in r²SCAN can be far narrower than a hybrid functional's, and we haven't tested it against measurement.", "With spin–orbit coupling a gap in r²SCAN is usually too narrow, so it needn't be nearer the real one than the gap without."], "values": {"sites": {"Y": {"Vzz_1e21_V_per_m2": -10.6, "asymmetry": 0.35}, "U": {"Vzz_1e21_V_per_m2": 58.6, "asymmetry": 0.0, "Vzz_axis": "along c"}, "O1": {"Vzz_1e21_V_per_m2": 2.13, "asymmetry": 0.69, "isotope": "17O", "quadrupole_coupling_size_MHz": 1.32, "highest_NQR_line_MHz": 0.367}, "O2": {"Vzz_1e21_V_per_m2": -1.03, "asymmetry": 0.56, "isotope": "17O", "quadrupole_coupling_size_MHz": 0.638, "highest_NQR_line_MHz": 0.182}}}, "structure": {"cell": {"a": 9.945, "c": 9.373}, "sites": [["Y", "18f", 0.0376, 0.2511, 0.6417], ["U", "3a", 0, 0, 0], ["O", "18f", 0.03, 0.2205, 0.3978], ["O", "18f", 0.0358, 0.1958, 0.887]], "relaxed_in": "r²SCAN", "starting_structure": "a calculated one from the Materials Project"}, "ground_state": {"method": "r²SCAN", "program": "dft", "energy_above_hull_meV_per_atom": 0, "magnetic_order": "none"}, "run_times": {"this_property": ["r²SCAN single point with electric field gradients (19 atoms, 160 k-points, 800 eV cutoff): 17 s on 16 vCPUs (AMD EPYC)."]}}